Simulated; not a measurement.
{"formula": "Zr2Au", "space_group": "I4/mmm", "property": "phonon-limited electrical resistivity", "method": {"name": "An attempt at harmonic phonons and their coupling to the electrons by linear response in PBEsol, with spin–orbit coupling", "program": "dft", "known_error": "In our tests on 16 heavy metals it gave 0.6 to 1.3 times the measured resistivities, and typically 0.85 times."}, "notes": ["The second relaxation has no spin–orbit coupling.", "It's in PBEsol since we don't run r²SCAN's linear response with spin–orbit coupling."], "caution": "The crystal's structure or ground state is in some doubt; see the notes after the results.", "values": {"resistivity_300K_microohm_cm": null}, "structure": {"cell": {"a": 3.297, "c": 11.667}, "sites": [["Zr", "4e", 0, 0, 0.3402], ["Au", "2a", 0, 0, 0]], "relaxed_in": "r²SCAN", "starting_structure": "a measured one from the Crystallography Open Database"}, "ground_state": {"method": "r²SCAN", "program": "dft", "energy_above_hull_meV_per_atom": 0, "magnetic_order": "none"}, "notes_on_the_results": {"notes": ["No value is given. In PBEsol it has an imaginary harmonic phonon, of 3.4i meV at q = (0.2, 0, 1) in the reciprocal axes of the cell that is given. The crystal may distort, or be held by its atoms' own motion, or the functional may be wrong. A mode this small can also come from too few k-points. In that phonon, Au has 63% of the atoms' mean square displacement and Zr 37%. That displacement is 69% along c and 31% in the plane of a and b. Of the mean square motion between Au and its nearest neighbours (Zr), 15% is along the bonds and the rest across them. For the linear response, the crystal was first relaxed again in PBEsol, where its volume is 3.0% smaller.", "The remaining notes are on the crystal's structure and ground state.", "Learned potentials relaxed some other structures of this formula and put them higher, and DFT didn't calculate them, so one may still be lower."]}, "run_times": {"this_property": ["PBEsol single point (3 atoms, 147 k-points): 3 s on 4 vCPUs (Intel Xeon 6975P-C).", "PBEsol relaxation, 2 runs (3 atoms): 5 s (576 k-points, 5 steps) and 13 s (3,200 k-points, 6 steps) on 4 vCPUs.", "PBEsol+SOC DFPT electron–phonon coupling with its ground state, Boltzmann resistivity and Eliashberg equations, stopped early after an imaginary phonon (3 atoms, 675 k-points, 25-point q-mesh): 79 s on 60 vCPUs (Intel Xeon).", "Together these used 80 vCPU-minutes."]}}